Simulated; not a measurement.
{"formula": "As4S3", "space_group": "Pnma", "property": "orbital make-up of the electronic states", "method": {"name": "r²SCAN+rVV10, with Löwdin's projections of the states", "program": "our DFT code", "known_error": "In our tests on 61 crystals, our DFT code and VASP agreed within 0.05 eV on a centre and 1 point on a share nine times in ten, but another choice of orbitals often changes a share by 10 to 60% of itself, and typically moves a centre by 0.1 eV, or by 0.3 for an early metal's d and 0.7 for a metal's p."}, "notes": ["Our DFT code projects the states on free atoms' orbitals, made orthogonal by Löwdin's method, and our own script averages over energy, so counts and shares are approximate.", "A shell's centre is the mean energy of the middle 80% of its filled states, over all its element's atoms, and its marks are the means around their 10% and 90% points. Its count includes its share of the bonds, so a formally empty shell has one too.", "Energies are from the valence-band top, and states are counted down to −17 eV. A shell may have gaps between its marks, so its centre is a mean and needn't be a level. Weight in a distant band can pull a mark far out, and the centre too.", "The shares of the highest filled and the lowest empty state are means over any states that are degenerate with them. Those within 0.3 eV can differ, since a flatter band nearby can outweigh that state.", "The rest of the states lies in shells that aren't named, such as most elements' outer s, or in no orbital, as between the atoms.", "The remaining notes are on the crystal's structure and ground state.", "In a crystal of molecules, the gap in r²SCAN+rVV10 was typically 35 to 45% narrower than by G₀W₀ in our tests."], "structure": {"cell": {"a": 9.148, "b": 7.949, "c": 10.197}, "sites": [["As", "4c", 0.02, 0.25, 0.0722], ["As", "4c", 0.1577, 0.25, 0.5593], ["As", "8d", 0.1483, 0.5929, 0.7805], ["S", "4c", 0.3963, 0.25, 0.6149], ["S", "8d", 0.1655, 0.0375, 0.4134]], "relaxed_in": "r²SCAN+rVV10", "starting_structure": "a measured one from the Crystallography Open Database"}, "values": {"filled_shells": {"As 4s": {"electrons_per_atom": 1.8, "centre_eV": -9.85, "lower_mark_eV": -14.6, "upper_mark_eV": -3.1}, "As 4p": {"electrons_per_atom": 3.0, "centre_eV": null, "lower_mark_eV": null, "upper_mark_eV": -0.6}, "S 3p": {"electrons_per_atom": 4.4, "centre_eV": -2.86, "lower_mark_eV": -7.1, "upper_mark_eV": -0.8}}, "shares_within_0.3_eV_of_the_valence_band_top_percent": {"As 4p": 54, "S 3p": 40, "As 4s": 4, "the rest": 2}, "shares_within_0.3_eV_of_the_conduction_band_bottom_percent": {"S 3p": 41, "As 4p": 37, "As 4s": 11, "the rest": 11}, "shares_of_the_highest_filled_state_percent": {"S 3p": 51, "As 4p": 47, "As 4s": 1, "the rest": 2}, "shares_of_the_lowest_empty_state_percent": {"S 3p": 39, "As 4p": 36, "As 4s": 13, "the rest": 12}}, "ground_state": {"method": "r²SCAN+rVV10", "program": "our DFT code", "energy_above_hull_meV_per_atom": 16, "magnetic_order": "none"}, "notes_on_the_results": {"notes": ["Part of As 4p lies far down, among the s bands, which pull its lower mark down to −10.3 eV, and can pull its centre too, which comes out at −3.23 eV, so neither is given as a value."]}, "run_times": {"this_property": ["Our DFT code, r²SCAN+rVV10 single point with density of states (28 atoms, 36 k-points, 252-point k-mesh for the density of states): 72 s on 16 vCPUs (Intel Xeon)."]}}